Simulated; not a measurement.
{"formula": "PuNb2O8", "space_group": "C2/m", "property": "magnetic ground state among collinear orders", "method": {"name": "r²SCAN+U (U = 1 eV on Pu)", "program": "dft", "known_error": "Our tests don't give its error for the magnetic order of a compound of Np or Pu, and it can choose the wrong order, or give one to a crystal that really has none."}, "notes": ["The moments are spins alone, and a site's is that within a sphere whose radius is about 0.4 of its atom's shortest bond.", "A label such as O1 counts that element's sites, in the structure's order.", "The values with spin–orbit coupling rest on a further run, with no atom moved and the spins started along c. All the others leave it out. A small change in an actinide's spin doesn't show that the coupling matters little.", "The moments on plutonium are the spins alone, without the orbital moment, which opposes the spin and is usually as large or larger. The real moments on plutonium, and their order, may be quite different, or they may vanish."], "caution": "Some of these results are doubtful; see the notes after them.", "structure": {"cell": {"a": 9.355, "b": 5.786, "c": 5.238, "beta": 102.76}, "sites": [["Pu", "2a", 0, 0, 0], ["Nb", "4i", 0.3308, 0, 0.5018], ["O", "4i", 0.1101, 0, 0.7708], ["O", "4i", 0.4466, 0, 0.2631], ["O", "8j", 0.1698, 0.2156, 0.2919]], "relaxed_in": "r²SCAN+U (U = 1 eV on Pu)", "starting_structure": "a calculated one from the Alexandria database"}, "values": {"magnetic_order": "ferromagnetic", "kind_of_order_is_decided_in_this_method": false, "net_moment_μB_per_formula_unit": 2.0, "magnetisation_T": 0.17, "site_moments_μB": {"Pu": 1.66, "O1": -0.11}, "with_spin_orbit": {"sizes_of_spin_moments_μB": {"Pu": 1.56}, "net_spin_moment_μB_per_formula_unit": 1.9}, "without_it_on_the_same_k_points": {"sizes_of_spin_moments_μB": {"Pu": 1.66}, "net_spin_moment_μB_per_formula_unit": 2.0}, "list_of_orders": [{"order": "spins opposed in none of the Pu–Pu pairs at 5.24 Å, none at 5.49 Å and all at 5.51 Å", "energy_meV_per_magnetic_atom": -0.6}, {"order": "spins opposed in all of the Pu–Pu pairs at 5.24 Å, all at 5.49 Å and none at 5.51 Å", "energy_meV_per_magnetic_atom": -0.6}, {"order": "spins opposed in all of the Pu–Pu pairs at 5.24 Å, none at 5.49 Å and all at 5.51 Å", "energy_meV_per_magnetic_atom": -0.5}, {"order": "spins opposed in all of the Pu–Pu pairs at 5.24 Å, all at 5.49 Å and all at 5.51 Å", "energy_meV_per_magnetic_atom": -0.5}, {"order": "parallel spins", "energy_meV_per_magnetic_atom": 0}]}, "ground_state": {"method": "r²SCAN+U", "program": "dft", "energy_above_hull_meV_per_atom": 47}, "notes_on_the_results": {"notes": ["By their coarse meshes of k-points, the list's energies can be several meV off.", "The lowest orders that were compared lie within 1 meV per magnetic atom of each other, so in this method the crystal would order only below about 10 K, if at all, unless other pairs of spins couple more strongly.", "The magnetic order is undecided, since the lowest states are too close to rank with confidence. One of them has opposed spins and no net moment, and the values are for another.", "This is the lowest state found from nine collinear starts. The list's distances and energies, per Pu, are from rougher runs with fewer k-points, on the structure relaxed from parallel spins. With the full k-points, and relaxed only where that promised a gain, the best other state lies within 0.1 meV per Pu of it. In the rougher runs, an opposed order at −0.3 meV per Pu has a gap in r²SCAN+U that is 0.13 eV wider than parallel spins'. The list leaves out further states, from −0.5 up.", "An order of the f orbitals strains the crystal by up to 0.7% and shifts atoms by up to 0.04 Å, which is averaged out in the structure that is given.", "The electrons with a U may settle in several states, and this is the lowest that a search found in this cell. The orbitals with a U have less symmetry than the starting structure, and the atoms were free to follow."]}}